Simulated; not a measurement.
{"formula": "NiFe2Se4", "space_group": "Cm", "property": "magnetic ground state among collinear orders", "method": {"name": "r²SCAN", "program": "dft", "known_error": "On metals of V to Ni other than oxides and halides in our tests, it told rightly whether a magnet has a net moment or is an antiferromagnet in 82 of 96, made strong magnets' net moments 14% too large on average, and gave moments to 13 of 22 that have no magnetic order. Its competing phases and elements may have used any of our builds. Put on one zero, their energies agreed within 0.13 meV per atom in nine of ten, but about one magnetic run in fifty ended in another state."}, "notes": ["The moments are spins alone, and a site's is that within a sphere whose radius is about 0.4 of its atom's shortest bond.", "A label such as Fe1 counts that element's sites, in the structure's order.", "The polarisation is averaged over about 0.1 eV.", "Moments that are too large can reverse the polarisation's sign, as they do in iron.", "In our tests r²SCAN made most magnetic metals' net moments too large, a few by over half. A weak moment can be several times too large, and even a large one may not be real.", "Without a U, r²SCAN can turn an insulating sulfide or selenide with moments into a metal, as r²SCAN did GaV₄S₈ in our tests, though most such metals had no gap in HSE06 either."], "caution": "Some of these results are doubtful; see the notes after them.", "structure": {"cell": {"a": 12.952, "b": 3.602, "c": 6.238, "beta": 117.1}, "sites": [["Ni", "2a", 0, 0, 0], ["Fe", "2a", 0.2603, 0, 0.2873], ["Fe", "2a", 0.5217, 0, 0.5807], ["Se", "2a", 0.1474, 0, 0.8402], ["Se", "2a", 0.3771, 0, 0.7337], ["Se", "2a", 0.6221, 0, 0.3005], ["Se", "2a", 0.8958, 0, 0.2561]], "relaxed_in": "r²SCAN", "starting_structure": "a calculated one from the Alexandria database"}, "values": {"magnetic_order": "ferrimagnetic", "kind_of_order_is_decided_in_this_method": true, "net_moment_μB_per_formula_unit": 1.73, "magnetisation_T": 0.16, "site_moments_μB": {"Ni": 1.13, "Fe1": -3.33, "Fe2": 3.45, "Se1": 0.1, "Se2": 0.09, "Se3": 0.03, "Se4": 0.05}, "spin_polarisation_at_fermi_level_percent": 10, "list_of_orders": [{"order": "the ground state's order (spins opposed in all of the Fe1–Fe2 pairs at 3.03 Å, none of the Fe1–Fe1 pairs at 3.60 Å, all of the Fe1–Fe2 pairs at 4.45 Å and all at 4.61 Å)", "energy_meV_per_magnetic_atom": -214}, {"order": "spins opposed in all of the Fe1–Fe2 pairs at 3.03 Å, none of the Fe1–Fe1 pairs at 3.60 Å, all of the Fe1–Fe2 pairs at 4.45 Å and none at 4.61 Å", "energy_meV_per_magnetic_atom": -195}, {"order": "spins opposed in all of the Fe1–Fe2 pairs at 3.03 Å, none of the Fe1–Fe1 pairs at 3.60 Å, none of the Fe1–Fe2 pairs at 4.45 Å and all at 4.61 Å", "energy_meV_per_magnetic_atom": -167}, {"order": "parallel spins", "energy_meV_per_magnetic_atom": 0}]}, "ground_state": {"method": "r²SCAN", "program": "dft", "energy_above_hull_meV_per_atom": 84}, "notes_on_the_results": {"notes": ["By their coarse meshes of k-points, the list's energies can be several meV off.", "Spins are opposed in all of the Fe1–Ni pairs at 3.01 Å and in all of the Fe1–Fe2 pairs at 3.03 Å.", "This is the lowest state found from 38 collinear starts. The list's distances and energies, per Ni or Fe atom, are from rougher runs with fewer k-points, on one structure close to the final one. With the two compared states relaxed and with the full k-points, this state lies 54 meV per Ni or Fe atom below the state whose large Fe spins are parallel. The list leaves out further states, from −161 up."]}}